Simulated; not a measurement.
{"material": "amorphous SiO₂/largely crystalline HfO₂ with an oxide layer of Ac, at 10.9×10¹⁴ cations/cm²", "family": "thinner and thicker dipole layers between amorphous silica and largely crystalline hafnia", "design": {"dopant": "Ac", "codopant": null, "share": 50, "cations": 12}, "added_cations_1e14_per_cm2": {"Ac": 10.88}, "method": "Learned potentials made this structure. NEP89 quenched the two films, and PET-MAD relaxed them, and then, with every mass set to 25 u, melted the middle of the stack at 5000 K, held it at 3200 K for 4.5 ps, cooled it to 1400 K in 9 ps and then to 100 K, and relaxed it. r²SCAN at 500 eV (PAW, Γ point, dipole correction) then relaxed it for up to 12 steps, towards 0.12 eV/Å. Atoms tagged 0 stayed where the potentials put them, and those tagged 2 moved as one body. The undoped stacks' and crystalline oxides' values were calculated beforehand in the DFT code, with the same PAW files. A threshold shift is the vacuum step of a blank, which is the same stack with a layer of HfO₂, less this stack's. The blank's layer has as many cations as this one. What HSE06 adds to the blank is taken from a blank with eight. No cell was tested for whether bonds still join the silica to the hafnia.", "check_against_measurements": "At this dose the method failed its check. With La, Al and Y, mean shifts from the blank were 0.37 V off, where predicting no shift gives 0.29, though the three came out in the measured order. From the stack with no layer, which wasn't the check's zero, they were 0.20 V off. The measured values were interpolated or scaled from other doses, and the other elements and quantities are unchecked at this one. No measured shift was compared for Ac.", "limits": "There is no silicon channel, gate metal or fixed charge, and the layer was put at the interface by hand. The potentials have no explicit long-range electrostatics. PET-MAD's energies favour large dipoles more than r²SCAN's do, so it probably exaggerates differences between layers. The slab's free faces can set its gap. The melt's height is fixed by an assumed volume for each oxide, which the added thickness mostly repeats.", "note": "This is one small glass. Its step scatters from glass to glass by 0.6 to 1.2 V, depending on the layer, so only the mean of many is a prediction. A state's shares are as the DFT code divides it among the atoms, and another division would give other shares.", "zero_of_the_shifts": "The blank only adds HfO₂ to HfO₂, which should shift nothing, yet its vacuum step lies 0.41 ± 0.05 V from that of the stack with no layer, for an unknown cause. So the zero of these shifts is unsure by about that much, and those from the blank were mostly more negative than the measured ones.", "threshold_shift_of_all_cells_V": {"mean": -0.761, "standard_error": 0.081, "cells": 127, "mean_from_the_stack_with_no_layer": -0.349}, "r2SCAN": {"vacuum_step_hafnia_less_silica_eV": 0.036, "slab_gap_eV": 3.668, "highest_filled_state_shares": {"O": 0.9, "Si": 0.0, "Hf": 0.01, "Ac": 0.08}, "lowest_empty_state_shares": {"O": 0.67, "Si": 0.22, "Hf": 0.02, "Ac": 0.09}, "threshold_shift_V": -1.561, "largest_force_left_eV_per_angstrom": 0.077, "dopants": {"Ac": {"effective_coordination_number": 5.67, "oxygen_bond_angstrom": 2.543, "share_of_its_oxygens_on_Si": 0.39, "share_of_its_oxygens_on_Hf": 0.53}}, "Si_O_Si_bridges": 41, "oxygens_on_one_Si": 14, "O_O_bonds": 0}, "structure_from_the_learned_potentials": {"cell_angstrom": [10.5, 10.5, 32.0], "elements": "O O Si Si O O O O O Si O O O Si Si Si O O Si O Si O O Si O Si O Si O O O O O O O Si Si O Si O Si Si Si O O O Si Si O Si O O O O Si O O Si O O O O O O Si O O O O O Si O Hf O O O O Hf Hf Hf O O O O O Hf O Hf O Hf O O O O Hf Hf O O Hf O O O Hf Hf Hf O O O O Hf O O Hf O O Hf Hf O O O O O O O O Hf O Hf O O O O Hf O O O Hf Hf O Hf O O Hf O O Ac O O Ac O O O O O O Ac Ac O O O O O Ac O Ac Ac Ac Ac Ac Ac O O Ac O", "tags": "010111000101001111101011001110110110000000100001010000011011101101010011221212221111212121112222121211121222112221121122122111121112122122211212111111111111111111111111111111", "positions_angstrom": [[4.548, 9.423, 6.457], [9.389, 3.302, 9.768], [1.286, 8.733, 9.066], [1.631, 2.19, 10.053], [3.273, 7.465, 13.021], [3.193, 2.097, 10.682], [8.358, 1.677, 8.627], [8.595, 7.397, 7.92], [8.01, 4.345, 7.732], [4.884, 5.603, 10.244], [7.079, 8.586, 5.967], [0.804, 1.323, 11.201], [4.397, 6.359, 8.844], [4.321, 5.8, 7.347], [7.353, 9.02, 14.024], [3.076, 1.104, 13.731], [8.449, 7.851, 10.447], [9.606, 5.625, 15.314], [7.441, 7.169, 11.609], [0.946, 1.65, 8.609], [9.374, 7.083, 9.333], [2.76, 8.645, 8.378], [5.906, 1.487, 9.904], [3.468, 5.886, 12.945], [8.089, 6.135, 5.741], [7.242, 4.876, 6.388], [4.555, 0.918, 14.258], [4.555, 2.46, 9.818], [6.883, 3.628, 13.927], [6.336, 0.711, 5.485], [9.616, 5.662, 10.111], [3.728, 5.544, 11.376], [6.229, 2.314, 7.524], [6.198, 6.384, 10.839], [10.177, 4.068, 12.224], [0.662, 1.818, 6.998], [0.393, 9.435, 6.391], [3.767, 2.085, 8.459], [6.037, 2.273, 5.927], [2.039, 2.406, 6.422], [8.977, 3.139, 8.196], [6.831, 1.205, 8.525], [1.247, 10.349, 11.796], [0.237, 0.528, 6.092], [6.647, 10.227, 7.904], [4.456, 2.57, 5.786], [3.451, 2.866, 7.041], [5.935, 4.643, 14.741], [1.895, 8.942, 5.949], [10.305, 4.299, 10.62], [9.952, 2.892, 6.913], [6.951, 3.549, 5.415], [3.434, 4.455, 7.324], [9.718, 8.455, 5.798], [8.378, 7.651, 6.333], [5.115, 3.988, 9.939], [1.307, 3.8, 10.186], [3.227, 8.516, 6.804], [4.735, 5.354, 13.851], [9.915, 2.292, 14.365], [2.687, 0.013, 12.564], [3.613, 6.975, 6.477], [2.884, 6.744, 19.188], [6.181, 8.965, 15.118], [6.135, 9.835, 6.406], [8.341, 6.274, 12.552], [0.512, 7.299, 9.242], [6.882, 5.845, 15.447], [0.296, 9.447, 8.004], [5.799, 5.492, 6.781], [8.345, 6.605, 15.657], [1.454, 9.385, 10.514], [1.412, 0.239, 25.055], [5.247, 8.993, 24.576], [1.233, 7.268, 22.933], [0.044, 0.242, 26.528], [9.198, 7.292, 22.146], [9.249, 1.988, 26.155], [1.411, 7.239, 25.054], [9.249, 8.987, 26.158], [4.51, 10.271, 17.756], [10.151, 1.161, 17.33], [4.058, 0.492, 21.94], [1.342, 3.73, 15.83], [5.292, 7.242, 26.534], [0.965, 3.53, 13.903], [8.104, 0.238, 26.584], [5.157, 5.657, 22.432], [2.524, 1.989, 24.771], [2.261, 7.508, 20.937], [3.713, 3.986, 22.227], [8.405, 2.063, 21.174], [0.044, 7.241, 26.529], [8.104, 3.739, 26.582], [3.996, 8.987, 26.159], [6.66, 7.239, 25.06], [6.337, 3.785, 22.841], [10.496, 5.494, 24.571], [3.579, 8.469, 18.179], [7.772, 1.989, 24.772], [5.501, 2.335, 20.723], [5.896, 9.435, 20.667], [10.328, 5.574, 22.501], [1.411, 3.739, 25.054], [7.595, 0.145, 20.862], [8.103, 7.238, 26.585], [5.292, 0.24, 26.533], [7.773, 5.49, 24.771], [1.025, 7.929, 14.999], [4.755, 2.313, 22.565], [7.774, 8.988, 24.772], [5.292, 3.74, 26.534], [3.996, 5.488, 26.16], [3.908, 7.318, 22.079], [0.932, 5.865, 20.826], [3.997, 1.987, 26.161], [7.275, 3.688, 20.726], [6.29, 7.309, 22.925], [10.497, 8.993, 24.572], [5.246, 5.493, 24.577], [1.76, 9.122, 17.465], [0.044, 3.74, 26.527], [2.851, 3.74, 26.582], [6.585, 0.801, 19.113], [1.048, 0.249, 22.927], [10.3, 1.778, 22.381], [8.837, 4.825, 21.326], [6.661, 0.238, 25.061], [8.572, 9.427, 19.566], [0.685, 3.694, 22.813], [9.17, 10.45, 22.159], [2.852, 0.238, 26.583], [5.17, 9.084, 22.467], [10.496, 1.994, 24.569], [2.525, 8.989, 24.768], [10.492, 5.03, 18.263], [9.248, 5.488, 26.156], [6.66, 3.739, 25.06], [5.245, 1.994, 24.576], [4.612, 0.542, 19.841], [0.666, 2.023, 20.631], [2.851, 7.238, 26.581], [10.318, 8.892, 22.533], [2.524, 5.489, 24.77], [7.597, 4.193, 18.799], [0.83, 0.092, 19.206], [3.041, 1.611, 19.081], [3.273, 4.226, 18.04], [5.354, 5.487, 18.063], [5.251, 3.92, 16.026], [5.859, 5.301, 20.613], [8.533, 7.99, 14.69], [2.168, 0.624, 15.044], [8.375, 7.163, 17.183], [3.168, 9.29, 20.027], [0.031, 10.144, 15.383], [1.525, 6.072, 16.683], [6.911, 8.441, 12.546], [1.988, 5.314, 13.454], [0.195, 9.699, 12.804], [5.576, 7.81, 18.354], [3.691, 7.174, 16.531], [3.775, 8.825, 14.775], [8.076, 10.468, 13.972], [9.116, 6.671, 19.612], [8.209, 2.158, 12.833], [9.339, 3.389, 17.065], [6.948, 9.475, 17.612], [0.083, 7.103, 13.038], [3.502, 2.279, 16.719], [6.523, 0.119, 22.88], [0.612, 8.638, 20.669], [2.18, 3.822, 20.177], [2.563, 2.585, 13.372]]}, "structure_after_r2SCAN": {"cell_angstrom": [10.5, 10.5, 32.0], "elements": "O O Si Si O O O O O Si O O O Si Si Si O O Si O Si O O Si O Si O Si O O O O O O O Si Si O Si O Si Si Si O O O Si Si O Si O O O O Si O O Si O O O O O O Si O O O O O Si O Hf O O O O Hf Hf Hf O O O O O Hf O Hf O Hf O O O O Hf Hf O O Hf O O O Hf Hf Hf O O O O Hf O O Hf O O Hf Hf O O O O O O O O Hf O Hf O O O O Hf O O O Hf Hf O Hf O O Hf O O Ac O O Ac O O O O O O Ac Ac O O O O O Ac O Ac Ac Ac Ac Ac Ac O O Ac O", "tags": "010111000101001111101011001110110110000000100001010000011011101101010011221212221111212121112222121211121222112221121122122111121112122122211212111111111111111111111111111111", "positions_angstrom": [[4.548, 9.423, 6.457], [9.376, 3.296, 9.76], [1.286, 8.733, 9.066], [1.6, 2.272, 10.039], [3.084, 7.624, 12.807], [3.159, 2.174, 10.661], [8.358, 1.677, 8.627], [8.595, 7.397, 7.92], [8.01, 4.345, 7.732], [4.856, 5.626, 10.259], [7.079, 8.586, 5.967], [0.718, 1.431, 11.13], [4.397, 6.359, 8.844], [4.321, 5.8, 7.347], [7.18, 9.194, 13.856], [2.897, 1.329, 13.626], [8.445, 7.921, 10.414], [9.481, 5.884, 15.224], [7.378, 7.25, 11.561], [0.946, 1.65, 8.609], [9.36, 7.126, 9.333], [2.76, 8.645, 8.378], [5.894, 1.504, 9.889], [3.329, 6.048, 12.866], [8.089, 6.135, 5.741], [7.242, 4.876, 6.388], [4.37, 1.173, 14.166], [4.537, 2.488, 9.826], [6.715, 3.85, 13.689], [6.336, 0.711, 5.485], [9.518, 5.652, 9.948], [3.661, 5.575, 11.328], [6.229, 2.314, 7.524], [6.175, 6.421, 10.775], [10.139, 4.242, 12.13], [0.662, 1.818, 6.998], [0.393, 9.435, 6.391], [3.767, 2.085, 8.459], [6.037, 2.273, 5.927], [2.039, 2.406, 6.422], [8.977, 3.139, 8.196], [6.831, 1.205, 8.525], [1.133, 10.456, 11.727], [0.237, 0.528, 6.092], [6.647, 10.227, 7.904], [4.456, 2.57, 5.786], [3.451, 2.866, 7.041], [5.839, 4.839, 14.592], [1.895, 8.942, 5.949], [10.277, 4.369, 10.546], [9.952, 2.892, 6.913], [6.951, 3.549, 5.415], [3.434, 4.455, 7.324], [9.718, 8.455, 5.798], [8.378, 7.651, 6.333], [5.118, 4.004, 9.941], [1.274, 3.884, 10.068], [3.227, 8.516, 6.804], [4.603, 5.594, 13.791], [9.749, 2.449, 14.221], [2.558, 0.164, 12.493], [3.613, 6.975, 6.477], [2.53, 7.151, 19.049], [6.0, 9.141, 14.934], [6.135, 9.835, 6.406], [8.277, 6.363, 12.491], [0.512, 7.299, 9.242], [6.786, 6.05, 15.282], [0.296, 9.447, 8.004], [5.799, 5.492, 6.781], [8.21, 6.866, 15.497], [1.416, 9.466, 10.467], [0.923, 0.764, 24.84], [4.757, 9.518, 24.361], [0.816, 7.795, 22.744], [-0.446, 0.768, 26.313], [8.794, 7.779, 21.953], [8.76, 2.514, 25.941], [0.922, 7.764, 24.839], [8.76, 9.512, 25.943], [4.249, 10.679, 17.625], [9.609, 1.321, 17.167], [3.642, 1.007, 21.734], [1.116, 3.884, 15.775], [4.803, 7.767, 26.319], [0.794, 3.698, 13.86], [7.614, 0.764, 26.369], [4.765, 6.157, 22.194], [2.034, 2.514, 24.557], [1.866, 7.967, 20.747], [3.32, 4.523, 21.993], [7.99, 2.539, 21.056], [-0.445, 7.767, 26.314], [7.614, 4.264, 26.368], [3.507, 9.513, 25.944], [6.171, 7.764, 24.845], [5.912, 4.284, 22.66], [10.007, 6.02, 24.356], [3.33, 8.849, 18.059], [7.282, 2.514, 24.557], [5.101, 2.844, 20.506], [5.496, 9.924, 20.499], [9.914, 6.053, 22.299], [0.922, 4.264, 24.84], [7.206, 0.588, 20.709], [7.614, 7.763, 26.37], [4.803, 0.766, 26.318], [7.283, 6.015, 24.556], [0.943, 8.182, 14.857], [4.333, 2.842, 22.328], [7.285, 9.513, 24.557], [4.803, 4.266, 26.32], [3.506, 6.014, 25.946], [3.486, 7.785, 21.912], [0.526, 6.353, 20.657], [3.507, 2.513, 25.946], [6.891, 4.154, 20.531], [5.849, 7.836, 22.735], [10.008, 9.518, 24.357], [4.756, 6.019, 24.362], [1.534, 9.511, 17.304], [-0.446, 4.265, 26.312], [2.362, 4.265, 26.368], [6.277, 1.298, 18.972], [0.629, 0.762, 22.719], [9.877, 2.29, 22.144], [8.423, 5.287, 21.19], [6.172, 0.763, 24.846], [8.161, 9.801, 19.474], [0.28, 4.193, 22.644], [8.753, 10.949, 22.023], [2.362, 0.764, 26.368], [4.683, 9.593, 22.249], [10.007, 2.519, 24.355], [2.036, 9.514, 24.553], [10.325, 5.237, 18.202], [8.759, 6.014, 25.942], [6.171, 4.264, 24.845], [4.756, 2.519, 24.362], [4.269, 1.017, 19.64], [0.228, 2.505, 20.396], [2.361, 7.764, 26.367], [9.899, 9.381, 22.296], [2.034, 6.014, 24.555], [7.332, 4.632, 18.636], [0.554, 0.521, 19.016], [2.692, 2.049, 18.878], [3.056, 4.674, 17.75], [5.159, 5.905, 17.808], [5.222, 4.104, 15.894], [5.529, 5.786, 20.41], [8.403, 8.212, 14.498], [1.951, 0.894, 14.908], [8.18, 7.501, 16.994], [2.843, 9.709, 19.897], [-0.199, 10.368, 15.264], [1.361, 6.327, 16.59], [6.777, 8.547, 12.386], [1.88, 5.467, 13.413], [0.015, 9.845, 12.662], [5.331, 8.24, 18.24], [3.502, 7.52, 16.447], [3.539, 9.051, 14.609], [7.866, 10.653, 13.758], [8.784, 7.084, 19.415], [8.054, 2.314, 12.652], [9.076, 3.686, 16.937], [6.705, 9.938, 17.448], [0.024, 7.28, 12.957], [3.337, 2.602, 16.513], [6.067, 0.62, 22.697], [0.221, 9.097, 20.455], [1.762, 4.33, 19.843], [2.384, 2.794, 13.213]]}, "run_times": ["melt and quench of 2 cells with the learned potential PET-MAD, 64 runs (174 atoms): 2,699 to 5,147 s each on 4 vCPUs (AMD EPYC, Intel Xeon).", "r²SCAN relaxation, 128 runs (174 atoms): 419 to 4,135 s each on 16 vCPUs (AMD EPYC, Intel Xeon).", "a step, with no result as it stopped with an error, 8 runs: 7 to 9 s each on 16 vCPUs (AMD EPYC, Intel Xeon)."]}